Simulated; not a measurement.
{"formula": "TlCr3S5", "space_group": "C2/m", "property": "electric field gradients and quadrupole couplings", "method": {"name": "r²SCAN", "program": "dft", "known_error": "In our tests on 74 crystals, none a known magnet or with a U, 83 quadrupole couplings lay typically 10% from the measured ones, but small ones can be far off, and in four salts with nearly degenerate d orbitals Fe's Mössbauer splittings were mostly 1.6 to 3 times too large."}, "notes": ["The gradients are for atoms at rest. Vzz is the tensor's principal value of largest size. A coupling is the size of eQVzz/h, for the isotope's tabulated quadrupole moment Q (Stone, IAEA, INDC(NDS)-0833, 2021). A site's number counts its element's sites in the structure's order.", "Spin–orbit coupling is left out, which can move the gradients at and beside Tl. In our tests it moved some heavy elements' by next to nothing, and Bi's in Bi₂Se₃ by over half.", "We haven't compared a gradient at Tl with measurement, so the known error doesn't cover it.", "The gradients are those of the magnetic state, whose order, uneven filling of the orbitals or slight distortion can give a site a gradient or an asymmetry that the structure's symmetry forbids. Where it makes a site's atoms differ, the largest is given. An NQR line leaves out the hyperfine field of that order, which would split it.", "The remaining notes are on the crystal's structure and ground state.", "r²SCAN can choose the wrong magnetic order, or give one to a crystal that really has none."], "caution": "Some of these results are doubtful; see the notes after them.", "structure": {"cell": {"a": 19.435, "b": 3.501, "c": 12.006, "beta": 122.22}, "sites": [["Tl", "4i", 0.2372, 0, 0.3238], ["Cr", "2a", 0, 0, 0], ["Cr", "2c", 0, 0, 0.5], ["Cr", "4i", 0.3364, 0, 0.1122], ["Cr", "4i", 0.4866, 0, 0.7273], ["S", "4i", 0.0763, 0, 0.8933], ["S", "4i", 0.0911, 0, 0.4179], ["S", "4i", 0.2443, 0, 0.8818], ["S", "4i", 0.4204, 0, 0.8462], ["S", "4i", 0.422, 0, 0.3505]], "relaxed_in": "r²SCAN", "starting_structure": "a calculated one from the Materials Project"}, "values": {"sites": {"Tl": {"Vzz_1e21_V_per_m2": -6.26, "asymmetry": 0.02}, "Cr1": {"Vzz_1e21_V_per_m2": 2.97, "asymmetry": 0.38, "isotope": "53Cr", "quadrupole_coupling_size_MHz": 10.8, "highest_NQR_line_MHz": 5.52}, "Cr2": {"Vzz_1e21_V_per_m2": 1.21, "asymmetry": 0.92, "isotope": "53Cr", "quadrupole_coupling_size_MHz": 4.38, "highest_NQR_line_MHz": 2.48}, "Cr3": {"Vzz_1e21_V_per_m2": -1.28, "asymmetry": 0.18, "isotope": "53Cr", "quadrupole_coupling_size_MHz": 4.63, "highest_NQR_line_MHz": 2.33}, "Cr4": {"Vzz_1e21_V_per_m2": -2.24, "asymmetry": 0.11, "isotope": "53Cr", "quadrupole_coupling_size_MHz": 8.11, "highest_NQR_line_MHz": 4.06}, "S1": {"Vzz_1e21_V_per_m2": -3.25, "asymmetry": 0.2, "Vzz_axis": "at 66° to its shortest bond (to Cr)", "isotope": "33S", "quadrupole_coupling_size_MHz": 5.45, "highest_NQR_line_MHz": 2.75}, "S2": {"Vzz_1e21_V_per_m2": 1.84, "asymmetry": 0.78, "Vzz_axis": "along b", "isotope": "33S", "quadrupole_coupling_size_MHz": 3.09, "highest_NQR_line_MHz": 1.7}, "S3": {"Vzz_1e21_V_per_m2": 1.36, "asymmetry": 0.62, "Vzz_axis": "along b", "isotope": "33S", "quadrupole_coupling_size_MHz": 2.28, "highest_NQR_line_MHz": 1.21}, "S4": {"Vzz_1e21_V_per_m2": -1.04, "asymmetry": 0.43, "Vzz_axis": "at 42° to its shortest bond (to Cr)", "isotope": "33S", "quadrupole_coupling_size_MHz": 1.75, "highest_NQR_line_MHz": 0.9}, "S5": {"Vzz_1e21_V_per_m2": 3.11, "asymmetry": 0.47, "Vzz_axis": "towards a neighbouring Cr", "isotope": "33S", "quadrupole_coupling_size_MHz": 5.21, "highest_NQR_line_MHz": 2.7}}}, "ground_state": {"method": "r²SCAN", "program": "dft", "energy_above_hull_meV_per_atom": 0, "magnetic_order": "ferrimagnetic", "kind_of_order_is_decided_in_this_method": false}, "notes_on_the_results": {"notes": ["By Löwdin's projections, S1's p orbital along the axis of Vzz holds 1.63 electrons, and the two across it 1.56 each on average; S2's p orbital along the axis of Vzz holds 1.52 electrons, and the two across it 1.58 each on average; S5's p orbital along the axis of Vzz holds 1.53 electrons, and the two across it 1.59 each on average. These counts move charge from anions to cations, so they compare only between sites with like neighbours, and to about 0.03 electron. In our tests an imbalance of under 0.2 electron followed the gradient poorly.", "Where the asymmetry is near 1, Vzz's sign and axis say little.", "The remaining notes are on the crystal's structure and ground state.", "The magnetic order is undecided, since the lowest states are too close to rank with confidence.", "Against the structure on which the magnetic orders were first compared, the lowest one's relaxation shifts atoms by up to 0.09 Å.", "Without a U, the gap in r²SCAN of a compound with moments on an open d shell can be several times too narrow."]}, "run_times": {"this_property": ["r²SCAN single point with electric field gradients (18 atoms, 144 k-points, spin-polarised): 30 s on 16 vCPUs (AMD EPYC).", "r²SCAN single point (18 atoms, 144 k-points, spin-polarised): 32 s on 16 vCPUs (AMD EPYC).", "Together these used 17 vCPU-minutes."]}}